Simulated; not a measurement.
{"material": "amorphous SiO₂/largely crystalline HfO₂ with an oxide layer of 75% Y and 25% W", "family": "dipole layers between amorphous silica and largely crystalline hafnia", "design": {"dopant": "Y", "codopant": "W", "share": 25}, "added_cations_1e14_per_cm2": {"W": 1.81, "Y": 5.44}, "method": "Learned potentials made this structure. NEP89 quenched the two films, and PET-MAD relaxed them, and then, with every mass set to 25 u, melted the middle of the stack at 5000 K, held it at 3200 K for 4.5 ps, cooled it to 1400 K in 9 ps and then to 100 K, and relaxed it. r²SCAN at 500 eV (PAW, Γ point, dipole correction) then relaxed it for up to 12 steps, towards 0.12 eV/Å. Atoms tagged 0 stayed where the potentials put them, and those tagged 2 moved as one body. The undoped stacks' and crystalline oxides' values were calculated beforehand in the DFT code, with the same PAW files. A threshold shift is the vacuum step of a blank, which is the same stack with a layer of HfO₂, less this stack's.", "check_against_measurements": "This method missed its check: for six elements, differences between mean shifts were 0.32 V off, where 0.25 was allowed and predicting no change gives 0.44. That supports a large change's direction, and not its size. The other quantities are unchecked. No measured shift was compared for W. Measured with Y alone, in other stacks: −0.14 V for 0.1 nm of its oxide, and −0.22 V for 0.7 nm (Zheng et al., IEEE Transactions on Electron Devices, 2022).", "limits": "There is no silicon channel, gate metal or fixed charge, and the layer was put at the interface by hand. The potentials have no explicit long-range electrostatics. PET-MAD's energies favour large dipoles more than r²SCAN's do, so it probably exaggerates differences between layers. The slab's free faces can set its gap. The melt's height is fixed by an assumed volume for each oxide, which the added thickness mostly repeats.", "note": "This is one small glass. Its step scatters from glass to glass by 0.6 to 1.2 V, depending on the layer, so only the mean of many is a prediction. A state's shares are as the DFT code divides it among the atoms, and another division would give other shares.", "zero_of_the_shifts": "The blank only adds HfO₂ to HfO₂, which should shift nothing, yet its vacuum step lies 0.26 ± 0.05 V from that of the stack with no layer, for an unknown cause. So the zero of these shifts is unsure by about that much, and those from the blank were mostly more negative than the measured ones.", "threshold_shift_of_all_cells_V": {"mean": -0.401, "standard_error": 0.072, "cells": 128, "mean_from_the_stack_with_no_layer": -0.137}, "r2SCAN": {"vacuum_step_hafnia_less_silica_eV": -0.901, "slab_gap_eV": 3.073, "highest_filled_state_shares": {"Si": 0.01, "O": 0.96, "Hf": 0.0, "W": 0.0, "Y": 0.02}, "lowest_empty_state_shares": {"Si": 0.01, "O": 0.36, "Hf": 0.04, "W": 0.58, "Y": 0.0}, "threshold_shift_V": 0.05, "largest_force_left_eV_per_angstrom": 0.109, "dopants": {"W": {"effective_coordination_number": 4.72, "oxygen_bond_angstrom": 1.851, "share_of_its_oxygens_on_Si": 0.3, "share_of_its_oxygens_on_Hf": 0.2}, "Y": {"effective_coordination_number": 5.13, "oxygen_bond_angstrom": 2.261, "share_of_its_oxygens_on_Si": 0.33, "share_of_its_oxygens_on_Hf": 0.56}}, "Si_O_Si_bridges": 42, "oxygens_on_one_Si": 12, "O_O_bonds": 0}, "structure_from_the_learned_potentials": {"cell_angstrom": [10.5, 10.5, 30.0], "elements": "Si O Si O O O O O O Si O O O O Si Si O Si O Si O O O O Si O Si Si O O Si O O Si Si Si O O O Si O Si O O O Si Si Si Si O O O O O O O O O O O Si Si O O Si O O Si O O O O O O O Hf Hf O O Hf O O O Hf O O Hf O Hf O O Hf O Hf O O Hf Hf O O Hf O O Hf O O O O Hf Hf Hf O O O O O Hf O Hf O O O O O O O O Hf Hf O O O Hf Hf Hf O O O O O O Hf Hf O W O O O O Y O O O O Y O O Y O Y Y Y O O O O W", "tags": "00010100001101010001111001111001111101100101001000011001000111011110001111212111112121212121211111221211212122221112212222211211122122121222122211111111111111111111111", "positions_angstrom": [[9.522, 5.212, 6.585], [1.116, 10.161, 7.795], [8.882, 2.516, 6.578], [4.405, 10.332, 11.807], [2.77, 6.05, 5.752], [8.806, 0.26, 12.585], [8.828, 3.955, 5.801], [6.67, 3.954, 9.151], [2.35, 8.626, 5.87], [1.227, 9.735, 6.205], [0.387, 9.536, 13.952], [10.344, 4.28, 15.34], [7.623, 1.512, 6.311], [4.619, 8.301, 10.227], [9.323, 7.994, 6.524], [3.27, 4.52, 9.327], [2.025, 3.406, 5.49], [4.542, 7.228, 9.035], [2.175, 1.933, 7.54], [3.844, 1.084, 10.921], [9.681, 9.572, 10.08], [0.798, 1.758, 9.769], [2.706, 2.029, 11.609], [5.944, 7.46, 8.216], [6.15, 8.318, 6.836], [6.756, 9.945, 10.743], [1.263, 3.516, 15.771], [9.677, 7.969, 9.615], [3.075, 0.538, 9.562], [8.635, 5.38, 7.952], [1.447, 2.0, 6.083], [8.028, 7.947, 9.698], [5.413, 1.869, 10.867], [8.084, 8.622, 16.092], [9.367, 3.999, 11.901], [1.433, 2.779, 10.897], [1.71, 0.561, 5.362], [4.171, 3.211, 9.401], [5.804, 8.216, 12.648], [3.375, 7.465, 6.32], [9.518, 6.581, 5.742], [9.307, 9.508, 13.406], [7.717, 8.217, 6.417], [4.165, 5.807, 9.73], [3.365, 7.484, 7.946], [2.111, 4.739, 6.466], [10.241, 6.914, 12.274], [8.258, 4.146, 8.927], [6.875, 0.624, 7.477], [3.033, 4.495, 7.761], [9.944, 7.774, 8.03], [8.315, 9.334, 14.67], [0.263, 3.165, 11.922], [5.924, 9.937, 6.929], [8.842, 2.826, 8.176], [0.03, 7.049, 10.644], [4.935, 7.755, 5.865], [0.576, 4.932, 6.964], [10.242, 9.147, 5.836], [8.945, 4.274, 10.361], [8.043, 9.606, 9.772], [5.663, 2.712, 9.465], [5.98, 1.523, 8.469], [0.992, 7.122, 13.304], [5.416, 9.087, 11.39], [9.605, 5.46, 12.57], [6.599, 7.9, 16.011], [1.67, 0.915, 8.693], [10.326, 1.927, 6.206], [8.086, 10.448, 8.322], [1.97, 4.188, 10.228], [9.184, 8.084, 12.602], [6.512, 0.756, 18.995], [3.148, 1.803, 18.802], [1.396, 4.659, 24.633], [5.259, 7.686, 17.583], [8.401, 6.104, 23.103], [4.89, 9.791, 17.385], [5.113, 8.505, 19.758], [10.259, 5.567, 20.188], [1.433, 6.354, 21.021], [3.25, 7.049, 18.46], [6.644, 2.268, 22.627], [9.962, 2.306, 20.508], [1.389, 2.216, 24.57], [0.376, 6.714, 18.628], [3.145, 3.511, 24.209], [4.666, 3.087, 16.199], [6.646, 3.518, 24.214], [3.275, 4.588, 19.841], [4.899, 9.91, 24.63], [2.764, 2.695, 20.54], [10.143, 7.511, 22.612], [4.412, 10.344, 19.261], [8.378, 0.948, 20.915], [9.568, 4.689, 18.495], [1.465, 8.24, 17.936], [8.645, 10.26, 18.972], [6.649, 10.238, 22.816], [8.402, 9.916, 24.628], [6.595, 2.194, 20.41], [3.149, 4.982, 22.818], [10.464, 9.48, 18.448], [6.784, 7.334, 20.482], [10.146, 10.237, 22.806], [7.996, 8.756, 19.99], [3.144, 2.261, 22.622], [9.896, 1.454, 18.749], [4.899, 0.853, 23.108], [10.149, 8.765, 24.196], [1.397, 0.85, 23.095], [10.138, 2.265, 22.616], [1.651, 4.452, 17.08], [5.098, 6.166, 21.073], [8.427, 6.13, 20.908], [8.397, 2.223, 24.579], [4.899, 6.1, 23.106], [1.334, 1.298, 20.919], [3.15, 8.763, 24.2], [6.659, 7.516, 22.621], [3.153, 7.51, 22.617], [3.151, 10.234, 22.809], [4.893, 4.662, 24.638], [1.682, 9.454, 16.264], [4.723, 1.254, 20.91], [1.398, 7.468, 24.565], [5.831, 3.558, 19.165], [3.306, 6.532, 20.378], [10.096, 5.766, 16.824], [8.409, 7.472, 24.578], [6.648, 4.989, 22.824], [8.25, 3.451, 20.188], [8.397, 0.857, 23.101], [1.398, 6.096, 23.099], [7.536, 4.416, 18.324], [4.892, 2.218, 24.583], [2.574, 9.609, 18.967], [4.904, 7.469, 24.576], [8.398, 4.666, 24.634], [10.148, 4.983, 22.814], [6.494, 6.408, 18.632], [6.654, 8.766, 24.206], [10.144, 3.512, 24.205], [1.4, 9.91, 24.62], [1.57, 8.282, 14.753], [0.986, 1.993, 16.136], [4.854, 2.447, 13.349], [8.219, 3.236, 12.73], [3.996, 5.287, 13.477], [8.073, 3.623, 15.092], [4.535, 6.277, 16.401], [6.123, 4.644, 14.577], [7.872, 9.881, 17.138], [3.26, 8.257, 14.339], [1.293, 0.813, 17.831], [1.322, 6.991, 16.055], [7.566, 2.838, 17.148], [6.977, 1.376, 12.709], [2.528, 3.609, 14.739], [6.225, 1.208, 16.69], [3.751, 4.537, 17.653], [5.297, 6.84, 14.284], [8.147, 5.297, 16.541], [7.065, 1.629, 14.791], [9.318, 7.653, 16.437], [0.832, 3.8, 20.438], [4.428, 3.773, 14.396]]}, "structure_after_r2SCAN": {"cell_angstrom": [10.5, 10.5, 30.0], "elements": "Si O Si O O O O O O Si O O O O Si Si O Si O Si O O O O Si O Si Si O O Si O O Si Si Si O O O Si O Si O O O Si Si Si Si O O O O O O O O O O O Si Si O O Si O O Si O O O O O O O Hf Hf O O Hf O O O Hf O O Hf O Hf O O Hf O Hf O O Hf Hf O O Hf O O Hf O O O O Hf Hf Hf O O O O O Hf O Hf O O O O O O O O Hf Hf O O O Hf Hf Hf O O O O O O Hf Hf O W O O O O Y O O O O Y O O Y O Y Y Y O O O O W", "tags": "00010100001101010001111001111001111101100101001000011001000111011110001111212111112121212121211111221211212122221112212222211211122122121222122211111111111111111111111", "positions_angstrom": [[9.522, 5.212, 6.585], [1.116, 10.161, 7.795], [8.882, 2.516, 6.578], [4.387, 10.372, 11.789], [2.77, 6.05, 5.752], [8.707, 0.365, 12.412], [8.828, 3.955, 5.801], [6.67, 3.954, 9.151], [2.35, 8.626, 5.87], [1.227, 9.735, 6.205], [0.273, 9.735, 13.848], [10.214, 4.595, 15.275], [7.623, 1.512, 6.311], [4.592, 8.321, 10.21], [9.323, 7.994, 6.524], [3.268, 4.525, 9.324], [2.025, 3.406, 5.49], [4.542, 7.228, 9.035], [2.175, 1.933, 7.54], [3.827, 1.118, 10.906], [9.68, 9.605, 10.06], [0.79, 1.769, 9.757], [2.68, 2.047, 11.59], [5.944, 7.46, 8.216], [6.15, 8.318, 6.836], [6.712, 9.974, 10.66], [1.118, 3.798, 15.693], [9.678, 8.004, 9.61], [3.074, 0.548, 9.55], [8.635, 5.38, 7.952], [1.447, 2.0, 6.083], [8.032, 7.963, 9.704], [5.401, 1.894, 10.858], [7.92, 8.94, 16.005], [9.373, 4.084, 11.895], [1.408, 2.801, 10.885], [1.71, 0.561, 5.362], [4.16, 3.208, 9.383], [5.812, 8.304, 12.615], [3.375, 7.465, 6.32], [9.518, 6.581, 5.742], [9.204, 9.653, 13.303], [7.717, 8.217, 6.417], [4.175, 5.804, 9.726], [3.365, 7.484, 7.946], [2.111, 4.739, 6.466], [10.211, 7.03, 12.272], [8.258, 4.146, 8.927], [6.875, 0.624, 7.477], [3.033, 4.495, 7.761], [9.944, 7.774, 8.03], [8.166, 9.583, 14.547], [0.25, 3.217, 11.917], [5.924, 9.937, 6.929], [8.842, 2.826, 8.176], [0.047, 7.122, 10.65], [4.935, 7.755, 5.865], [0.576, 4.932, 6.964], [10.242, 9.147, 5.836], [8.959, 4.305, 10.346], [8.04, 9.62, 9.771], [5.654, 2.72, 9.451], [5.98, 1.523, 8.469], [0.946, 7.299, 13.294], [5.401, 9.139, 11.346], [9.602, 5.558, 12.538], [6.432, 8.225, 15.965], [1.67, 0.915, 8.693], [10.326, 1.927, 6.206], [8.086, 10.448, 8.322], [1.96, 4.2, 10.211], [9.119, 8.18, 12.582], [6.32, 1.105, 18.905], [2.941, 2.164, 18.69], [1.163, 5.034, 24.548], [5.07, 8.008, 17.523], [8.168, 6.479, 23.018], [4.701, 10.129, 17.282], [4.972, 8.888, 19.624], [10.041, 5.912, 20.109], [1.195, 6.709, 20.941], [3.064, 7.394, 18.404], [6.411, 2.643, 22.542], [9.741, 2.649, 20.418], [1.156, 2.59, 24.485], [0.185, 7.034, 18.542], [2.912, 3.886, 24.124], [4.514, 3.336, 16.117], [6.413, 3.893, 24.128], [3.067, 4.892, 19.786], [4.666, 10.284, 24.544], [2.548, 3.003, 20.452], [9.91, 7.886, 22.527], [4.226, 10.692, 19.145], [8.156, 1.31, 20.828], [9.368, 5.027, 18.415], [1.272, 8.576, 17.866], [8.456, 10.595, 18.885], [6.416, 10.613, 22.731], [8.169, 10.291, 24.542], [6.38, 2.55, 20.309], [2.916, 5.357, 22.732], [10.266, 9.806, 18.36], [6.584, 7.692, 20.399], [9.912, 10.612, 22.72], [7.81, 9.119, 19.937], [2.911, 2.636, 22.536], [9.7, 1.789, 18.663], [4.666, 1.227, 23.022], [9.916, 9.14, 24.11], [1.164, 1.224, 23.009], [9.905, 2.64, 22.53], [1.53, 4.685, 17.017], [4.872, 6.562, 20.986], [8.202, 6.48, 20.822], [8.164, 2.598, 24.494], [4.666, 6.475, 23.021], [1.103, 1.641, 20.83], [2.917, 9.138, 24.114], [6.426, 7.891, 22.536], [2.92, 7.884, 22.532], [2.918, 10.609, 22.724], [4.66, 5.036, 24.552], [1.532, 9.745, 16.179], [4.492, 1.632, 20.805], [1.165, 7.843, 24.48], [5.609, 3.9, 19.033], [3.064, 6.82, 20.297], [9.925, 6.081, 16.75], [8.176, 7.847, 24.492], [6.415, 5.364, 22.738], [8.024, 3.801, 20.089], [8.164, 1.231, 23.016], [1.165, 6.47, 23.014], [7.345, 4.762, 18.219], [4.659, 2.593, 24.498], [2.386, 9.96, 18.87], [4.671, 7.844, 24.49], [8.165, 5.041, 24.549], [9.915, 5.357, 22.728], [6.325, 6.753, 18.558], [6.421, 9.141, 24.12], [9.911, 3.887, 24.12], [1.167, 10.284, 24.535], [1.475, 8.537, 14.696], [0.781, 2.274, 16.011], [4.749, 2.701, 13.262], [8.197, 3.363, 12.723], [3.883, 5.533, 13.416], [7.961, 3.865, 15.042], [4.411, 6.523, 16.382], [5.998, 4.86, 14.536], [7.719, 10.213, 17.034], [3.176, 8.527, 14.315], [1.091, 1.142, 17.743], [1.175, 7.272, 16.004], [7.391, 3.152, 17.083], [6.932, 1.522, 12.707], [2.382, 3.857, 14.648], [6.032, 1.518, 16.612], [3.634, 4.767, 17.62], [5.214, 7.038, 14.277], [7.984, 5.606, 16.433], [6.965, 1.86, 14.75], [9.15, 7.968, 16.365], [0.601, 4.147, 20.355], [4.287, 4.008, 14.318]]}, "run_times": ["melt and quench of 2 cells with the learned potential PET-MAD, 64 runs (167 atoms): 2,083 to 6,681 s each on 4 vCPUs (AMD EPYC, Intel Xeon).", "r²SCAN relaxation, 128 runs (167 atoms): 107 to 625 s each on 16 vCPUs (AMD EPYC, Intel Xeon).", "HSE06 single point, 4 runs (167 atoms): 434 to 575 s each on 16 vCPUs (AMD EPYC)."]}